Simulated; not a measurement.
{"formula": "Sr2ZnWO6", "space_group": "Fm-3m", "property": "orbital make-up of the electronic states", "method": {"name": "r²SCAN, with Löwdin's projections of the states", "program": "our DFT code", "known_error": "In our tests on 61 crystals, our DFT code and VASP agreed within 0.05 eV on a centre and 1 point on a share nine times in ten, but another choice of orbitals often changes a share by 10 to 60% of itself, and typically moves a centre by 0.1 eV, or by 0.3 for an early metal's d and 0.7 for a metal's p."}, "notes": ["Our DFT code projects the states on free atoms' orbitals, made orthogonal by Löwdin's method, and our own script averages over energy, so counts and shares are approximate.", "A shell's centre is the mean energy of the middle 80% of its filled states, over all its element's atoms, and its marks are the means around their 10% and 90% points. Its count includes its share of the bonds, so a formally empty shell has one too.", "What a shell has below the lowest energy that is counted, as in the 2s bands of N, O and F, is left out, so its count can be short.", "In our tests against measurement (in arXiv:1505.05245 and arXiv:2007.11150), r²SCAN put the d states of Zn and Cd 1.6 to 3.2 eV too high.", "Energies are from the valence-band top, and states are counted down to −12 eV, or −17 for Zn 3d. A shell may have gaps between its marks, so its centre is a mean and needn't be a level. Weight in a distant band can pull a mark far out, and the centre too.", "The shares of the highest filled and the lowest empty state are means over any states that are degenerate with them. Those within 0.3 eV can differ, since a flatter band nearby can outweigh that state.", "The rest of the states lies in shells that aren't named, such as most elements' outer s, or in no orbital, as between the atoms. Most metals' empty p shells aren't projected on, so their neighbours' counts and shares take in part of that weight.", "The empty d shell of Sr is projected on for the shares, and not for the counts.", "The d shell of Sr is wide enough to take in part of the neighbours' states, so its weight in the filled states can be too high.", "These states are calculated without spin–orbit coupling, which would split W 5d.", "The remaining notes are on the crystal's structure and ground state.", "A real form can lie above another if it is made at high pressure or temperature. DFT can also misrank two forms, as r²SCAN puts rutile above anatase, and hcp Co above bcc.", "In a wide-gap oxide of Ti, V, Nb, Ta, Mo or W, the gap in r²SCAN is typically 0 to 15% below the measured edge of absorption, by our tests.", "With spin–orbit coupling a gap in r²SCAN is usually too narrow, so it needn't be nearer the real one than the gap without."], "structure": {"cell": {"a": 7.944}, "sites": [["Sr", "8c", 0.25, 0.25, 0.25], ["Zn", "4a", 0, 0, 0], ["W", "4b", 0.5, 0.5, 0.5], ["O", "24e", 0.2594, 0, 0]], "relaxed_in": "r²SCAN", "starting_structure": "a calculated one from the Materials Project"}, "values": {"filled_shells": {"Zn 3d": {"electrons_per_atom": 9.9, "centre_eV": -3.98, "lower_mark_eV": -5.3, "upper_mark_eV": -1.5}, "W 5d": {"electrons_per_atom": 3.1, "centre_eV": -4.56, "lower_mark_eV": -5.7, "upper_mark_eV": -3.1}, "O 2p": {"electrons_per_atom": 5.1, "centre_eV": -2.43, "lower_mark_eV": -5.2, "upper_mark_eV": -0.6}}, "shares_within_0.3_eV_of_the_valence_band_top_percent": {"O 2p": 80, "Zn 3d": 17, "the rest": 3}, "shares_within_0.3_eV_of_the_conduction_band_bottom_percent": {"W 5d": 62, "O 2p": 24, "Sr 4d": 8, "the rest": 6}, "shares_of_the_highest_filled_state_percent": {"O 2p": 78, "Zn 3d": 20, "the rest": 2}, "shares_of_the_lowest_empty_state_percent": {"W 5d": 67, "O 2p": 16, "Sr 4d": 12, "Zn 3d": 1, "the rest": 4}}, "ground_state": {"method": "r²SCAN", "program": "our DFT code", "energy_above_hull_meV_per_atom": 12, "magnetic_order": "none"}, "notes_on_the_results": {"notes": ["The remaining notes are on the crystal's structure and ground state.", "The crystal lies 12 meV per atom above another structure of this formula, a measured one (COD 1563083) in space group P2_1/c."]}, "run_times": {"this_property": ["Our DFT code, r²SCAN single point with density of states, 2 runs (10 atoms, 6×6×6 k-mesh, 12×12×12 k-mesh for the density of states): 13 to 14 s each on 4 vCPUs (AMD EPYC).", "Of these, the runs added for the analysis of the shells (methods run: r²SCAN) used 52 vCPU-seconds.", "Of these, the runs added for the analysis of the band edges (methods run: r²SCAN) used 56 vCPU-seconds.", "A calculation may also rest on runs that weren't added for it."]}}